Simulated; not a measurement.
{"formula": "Mg5Ni6Al", "space_group": "Immm", "property": "Bader charges", "method": {"name": "r²SCAN, with Bader's analysis of the density", "program": "our DFT code", "known_error": "In our tests on over 100 crystals, our DFT code's and VASP's mean charges of an element differed by 0.01 e in the median, and by about 0.3 e at most, in perchlorates, where our DFT code's match a calculation with all the electrons."}, "notes": ["Sites are numbered by element in the order of the structure's list, and are given only where an element's atoms differ by 0.05 e or more.", "A Bader charge is not an oxidation state: in a salt it's usually smaller, and in an alloy it also counts how the atoms share the space.", "Our own script averages the atoms' charges, and gives any maximum of the density on a bond between two like atoms of a non-metal or metalloid to those atoms.", "Electrons between the atoms, as in an electride, count as an atom's unless the density has a maximum there."], "caution": "The crystal's structure or ground state is in some doubt; see the notes after the results.", "values": {"mean_charges_e": {"Mg": 1.56, "Ni": -1.56, "Al": 1.56}, "charges_of_unlike_sites_e": {"Ni1": -1.45, "Ni2": -1.62}, "mean_basin_volumes_Å3": {"Mg": 5.3, "Ni": 21.1, "Al": 7.6}}, "structure": {"cell": {"a": 4.225, "b": 5.991, "c": 12.666}, "sites": [["Mg", "2a", 0, 0, 0], ["Mg", "4i", 0, 0, 0.3278], ["Mg", "4j", 0.5, 0, 0.1647], ["Ni", "4h", 0, 0.2298, 0.5], ["Ni", "8l", 0, 0.2609, 0.1602], ["Al", "2d", 0.5, 0, 0.5]], "relaxed_in": "r²SCAN", "starting_structure": "a calculated one from the Alexandria database"}, "ground_state": {"method": "r²SCAN", "program": "our DFT code", "energy_above_hull_meV_per_atom": 48, "magnetic_order": "ferromagnetic"}, "notes_on_the_results": {"notes": ["The remaining notes are on the crystal's structure and ground state.", "DFT often gives a metal weak moments that the real one lacks, so this one's may not be real."]}, "run_times": {"this_property": ["Our DFT code, r²SCAN single point with Bader charges (12 atoms, 540 k-points, spin-polarised): 34 s on 16 vCPUs (AMD EPYC)."]}}